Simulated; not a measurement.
{"formula": "Ir2S3", "space_group": "Pbcn", "property": "band gap", "method": {"name": "HSE06, without phonons or spin–orbit coupling, but for the values that name the coupling", "program": "dft", "known_error": "In our tests on nine compounds of Pd, Pt or Ir without moments, none an oxide, fluoride or chloride, HSE06 missed the measured gap by 0.3 eV on average, either way."}, "notes": ["In our tests on eight semiconductors of Ru or Ir, HSE06's gaps were 0.3 eV wider than measured on average, and r²SCAN's were the nearer in six.", "HSE06's band edges were sought on its k-mesh, at points where the ground state's bands lie at or near their edges, and where its own levels pointed to a narrower gap. So a place that symmetry doesn't fix is usually taken from those bands, and is only rough.", "The change that spin–orbit coupling makes to the gap is from HSE06 made self-consistent with it.", "Coordinates of k are in the reciprocal axes of the conventional cell."], "values": {"band_gap_eV": 1.78, "gap_type": "indirect", "valence_top_at": "Γ", "conduction_bottom_at": "near k = (0.45, 0.5, 0.34)", "least_direct_gap_eV": 1.82, "least_direct_gap_at": "Γ", "band_gap_with_spin_orbit_eV": 1.7, "least_direct_gap_with_spin_orbit_eV": 1.74}, "structure": {"cell": {"a": 8.502, "b": 6.027, "c": 6.167}, "sites": [["Ir", "8d", 0.1078, 0.2493, 0.0297], ["S", "4c", 0, 0.5452, 0.25], ["S", "8d", 0.1502, 0.1093, 0.391]], "relaxed_in": "r²SCAN", "starting_structure": "a calculated one from the Materials Project"}, "ground_state": {"method": "r²SCAN", "program": "dft", "energy_above_hull_meV_per_atom": 0, "band_gap_eV": 1.08, "band_gap_with_spin_orbit_eV": 1.04, "magnetic_order": "none"}, "run_times": {"this_property": ["HSE06 single point with band energies, 2 runs (20 atoms): 22 s (18 k-points, bands at 2 k-points) and 51 s (64 k-points, bands at 3 k-points) on 16 vCPUs (AMD EPYC).", "HSE06+SOC single point with band energies (20 atoms, 18 k-points, bands at 2 k-points): 1.8 min on 32 vCPUs (AMD EPYC).", "Together these used 77 vCPU-minutes."]}}